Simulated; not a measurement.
{"formula": "OsSbTe", "space_group": "P2_1/c", "property": "dielectric response", "method": {"name": "r²SCAN perturbation theory, at 0 K", "program": "dft"}, "notes": ["In our tests on crystals that have gaps under 1.5 eV and no Pb or Bi, the electronic permittivity was up to 40% off.", "The indices and the reflectance, at normal incidence, hold well below the gap and above the vibrations, and the polarisability is by Clausius and Mossotti's relation. A single permittivity is a mean over directions, and the single index and the reflectance follow from the mean electronic permittivity. The principal indices are listed lowest first, and the birefringence is their spread.", "Tensors have x along a and y in the plane of a and b, and a Born tensor is that of the atom at its site's listed position, with a row for each direction of the field.", "The listed frequencies are harmonic, at Γ and transverse, with each degenerate set given once. Stability away from Γ wasn't calculated.", "The values leave out spin–orbit coupling."], "caution": "Some of these results are doubtful; see the notes after them.", "values": {"static_permittivity": 26.5, "electronic_permittivity": 17.5, "ionic_permittivity": 8.94, "refractive_index": 4.19, "principal_refractive_indices": [4.03, 4.217, 4.303], "birefringence": 0.273, "reflectance_below_the_gap": 0.377, "electronic_polarisability_Å3_per_formula_unit": 13.6, "static_permittivity_tensor": [[26.3, 0, -1.2], [0, 27.4, 0], [-1.2, 0, 25.6]], "electronic_permittivity_tensor": [[17.4, 0, -0.7], [0, 18.5, 0], [-0.7, 0, 16.7]], "born_charges_e": [{"site": "Os", "mean": -6.43, "tensor": [[-6.55, 0.46, -0.06], [0.33, -6.22, -0.31], [0.09, -0.14, -6.54]]}, {"site": "Sb", "mean": 3.6, "tensor": [[3.61, 0.17, 0.35], [0.4, 3.4, -0.23], [-0.27, -0.03, 3.8]]}, {"site": "Te", "mean": 2.83, "tensor": [[2.94, 0.2, -0.29], [0.33, 2.82, -0.18], [0.18, -0.27, 2.74]]}], "infrared_active_frequencies_cm-1": [105, 116, 143, 144, 154, 166, 170, 173, 179, 183, 183, 190, 192, 230, 232], "permittivity_that_each_adds": [0.02, 0.65, 0.47, 1.36, 0.43, 0.19, 0.5, 0.25, 0.59, 0.73, 0.22, 1.96, 0.29, 0.73, 0.55], "other_optical_frequencies_cm-1": [85, 86, 106, 110, 140, 146, 148, 150, 159, 171, 172, 184, 189, 195, 197, 202, 216, 235], "highest_polar_longitudinal_frequency_cm-1": 249}, "structure": {"cell": {"a": 6.663, "b": 6.564, "c": 6.734, "beta": 113.63}, "sites": [["Os", "4e", 0.2238, 0.0009, 0.2051], ["Sb", "4e", 0.3598, 0.1391, 0.6154], ["Te", "4e", 0.1534, 0.6345, 0.318]], "relaxed_in": "r²SCAN", "starting_structure": "a calculated one from the Materials Project"}, "ground_state": {"method": "r²SCAN", "program": "dft", "energy_above_hull_meV_per_atom": 0, "magnetic_order": "none"}, "notes_on_the_results": {"notes": ["The k-mesh may be coarse for the vibrations. It wasn't refined further, since a small error in their forces would change the static permittivity by under 4%.", "The least direct gap is only 1.29 eV in r²SCAN, whose gaps are usually too narrow, so the electronic permittivity and the figures that grow with it may be too large. In our tests r²SCAN's ε∞ was 7% above measurement in GaAs, but 29% in Cu₂O, whose band edge has d states.", "Of the 8.94 that the ions add to the mean permittivity, 1.96 comes from the vibration at 190 cm⁻¹ (kinetic energy 56% Sb and 38% Os), 1.36 from that at 144 cm⁻¹ (45% Sb, 30% Os and 25% Te) and 0.73 from that at 230 cm⁻¹ (69% Te and 25% Os). The lowest vibration that adds 0.1 or more is at 116 cm⁻¹ (39% Sb, 30% Os and 30% Te), and adds 0.65. The polar vibrations' mean frequency, weighted by what each adds and taken over inverse squares, is 167 cm⁻¹.", "The lowest optical vibration's kinetic energy is 40% Te, 39% Sb and 21% Os, and the highest one's 80% Te and 13% Sb.", "The structure's symmetry forbids piezoelectricity.", "The remaining notes are on the crystal's structure and ground state.", "Without spin–orbit coupling, a narrow gap in r²SCAN of a compound of Sb, Te, Hg or Tl can be too wide as well as too narrow."], "on_the_method": {"known_error": "In our tests against measurements, in r²SCAN, electronic permittivities over 5, in transition metals' compounds, were typically 16% too high (12 crystals), and static ones from 20 to 40 were 16% off (20, mostly measured at room temperature)."}}, "run_times": {"this_property": ["r²SCAN DFPT Γ-point phonons, permittivity and Born charges with their ground state (12 atoms, 96 k-points, further k-points of its own for the field's response): 63 s on 16 vCPUs (AMD EPYC)."]}}